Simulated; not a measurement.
{"formula": "BaCd2(AsO4)2", "space_group": "R-3", "property": "relaxed structure and formation energy", "method": {"name": "r²SCAN", "program": "dft", "known_error": "On oxides and halides in our tests, it missed measured formation enthalpies by 0.07 eV per atom and volumes by 1% on average. Its competing phases and elements may have used any of our builds. Put on one zero, their energies agreed within 0.13 meV per atom in nine of ten, but about one magnetic run in fifty ended in another state."}, "notes": ["A learned potential took the relaxation's first steps, and DFT finished it. No distortion of lower symmetry was looked for, except any that an order of spins or orbitals brings, so the crystal may be unstable against one.", "The hull is built from a list of measured and predicted phases of these elements, in the same method. Most of those were relaxed by a learned potential and then loosely by DFT, which in a few left the potential's cell as it was.", "A label such as O1 counts that element's sites, in the structure's order.", "The formation energy is relative to bcc Ba, hcp Cd, black As (not its usual form) and O₂ molecules.", "Our list of phases has no other structure of this formula, so none was compared.", "The gap in r²SCAN is typically 20 to 30% too narrow, by our tests."], "values": {"formation_energy_eV_per_atom": -1.789, "energy_above_hull_meV_per_atom": 6, "cohesive_energy_eV_per_atom": 4.3, "band_gap_eV": 2.68, "gap_is_direct": true, "least_direct_gap_eV": 2.68, "density_g_per_cm3": 5.82, "volume_Å3_per_atom": 14.05, "magnetic_order": "none", "dimensions_of_bonding": 3, "is_polar": false, "nearest_neighbours_Å": {"As–O": 1.66, "Cd–O": 2.25, "Ba–O": 2.95}, "neighbours": {"Ba": "12 O (6 at 2.95 and 6 at 3.08 Å) [BaO₁₂ cuboctahedron]", "Cd": "6 O (3 at 2.25 and 3 at 2.38 Å) [CdO₆ octahedron, angles 77 to 103°]", "As": "4 O (1 at 1.66 and 3 at 1.71 Å) [AsO₄ tetrahedron]", "O1": "1 As at 1.66 Å and 3 Ba at 3.08 Å", "O2": "1 As at 1.71 Å, 2 Cd at 2.25 and 2.38 Å and 1 Ba at 2.95 Å"}, "shortest_distances_of_other_pairs_Å": {"Cd–Cd": 3.15}, "lowest_mixture_of_other_formulas": [{"formula": "Cd3(AsO4)2", "space_group": "P2_1/c", "share_of_atoms": 0.667, "formation_energy_eV_per_atom": -1.429, "structure_is_from": "the Materials Project"}, {"formula": "Ba3(AsO4)2", "space_group": "R-3m", "share_of_atoms": 0.333, "formation_energy_eV_per_atom": -2.524, "structure_is_from": "the Materials Project"}], "energy_above_that_mixture_meV_per_atom": 6}, "structure": {"cell": {"a": 5.321, "c": 22.345}, "sites": [["Ba", "3a", 0, 0, 0], ["Cd", "6c", 0, 0, 0.1824], ["As", "6c", 0, 0, 0.4162], ["O", "6c", 0, 0, 0.342], ["O", "18f", 0.0098, 0.3874, 0.2252]], "relaxed_in": "r²SCAN", "before_relaxation": {"source": "a calculated one, made by putting other elements into a structure from the Materials Project or the Crystallography Open Database and relaxing it with the learned potential PET-OMat", "space_group": "R-3", "cell": {"a": 5.39, "c": 23.241}, "sites": [["Ba", "3a", 0, 0, 0], ["Cd", "6c", 0, 0, 0.1807], ["As", "6c", 0, 0, 0.4177], ["O", "6c", 0, 0, 0.3451], ["O", "18f", 0.0079, 0.3821, 0.2249]]}}, "notes_on_the_results": {"notes": ["Through its 12 O, Ba shares faces with 2 Cd, edges with 6 Ba and 6 As, and corners with 6 Cd. Through its 6 O, Cd shares a face with 1 Ba, edges with 3 Cd, and corners with 3 Ba and 6 As. Through its 4 O, As shares edges with 3 Ba, and corners with 6 Cd.", "No moments survive from a start with parallel spins.", "The band gap is direct, at Γ."]}, "run_times": {"relaxation_and_ground_state": ["r²SCAN single point, 2 runs (13 atoms): 16 s (49 k-points, spin-polarised) and 22 s (196 k-points) on 4 vCPUs (Intel Xeon).", "r²SCAN relaxation (13 atoms, 49 k-points, 5 steps): 18 s on 4 vCPUs (Intel Xeon).", "r²SCAN single point with band energies, 2 runs (13 atoms, 49 k-points): 10 s (bands at 3 k-points) and 27 s (bands at 68 k-points) on 4 vCPUs (Intel Xeon).", "Together these used 6.2 vCPU-minutes."]}}